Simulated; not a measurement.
{"formula": "Ag4Au8Si", "space_group": "Pmm2", "property": "relaxed structure and formation energy", "method": {"name": "r²SCAN", "program": "dft", "known_error": "On alloys and other crystals with few anions or none in our tests, it missed measured formation enthalpies by 0.05 eV per atom and volumes by 1.5% on average. Its competing phases and elements may have used any of our builds. Put on one zero, their energies agreed within 0.13 meV per atom in nine of ten, but about one magnetic run in fifty ended in another state."}, "notes": ["A learned potential took the relaxation's first steps, and DFT finished it. No distortion of lower symmetry was looked for, except any that an order of spins or orbitals brings, so the crystal may be unstable against one.", "The values with spin–orbit coupling rest on a further run, with no atom moved. All the others leave it out.", "The hull is built from a list of measured and predicted phases of these elements, in the same method. Most of those were relaxed by a learned potential and then loosely by DFT, which in a few left the potential's cell as it was.", "In our tests the cohesive energies of 22 transition metals missed by 0.4 eV per atom on average, and a compound carries its elements' errors in proportion.", "The states at the Fermi level are averaged over about 0.1 eV.", "A label such as Ag1 counts that element's sites, in the structure's order.", "The formation energy is relative to fcc Ag, fcc Au and diamond Si.", "Our list of phases has no other structure of this formula, so none was compared."], "structure": {"cell": {"a": 4.086, "b": 4.099, "c": 14.14}, "sites": [["Ag", "1a", 0, 0, 0], ["Ag", "1b", 0, 0.5, 0.4411], ["Ag", "1c", 0.5, 0, 0.1473], ["Ag", "1d", 0.5, 0.5, 0.593], ["Au", "1a", 0, 0, 0.2946], ["Au", "1a", 0, 0, 0.5841], ["Au", "1b", 0, 0.5, 0.1461], ["Au", "1b", 0, 0.5, 0.8465], ["Au", "1c", 0.5, 0, 0.4422], ["Au", "1c", 0.5, 0, 0.8461], ["Au", "1d", 0.5, 0.5, 0.002], ["Au", "1d", 0.5, 0.5, 0.293], ["Si", "1a", 0, 0, 0.7484]], "relaxed_in": "r²SCAN", "before_relaxation": {"source": "a calculated one from the Alexandria database", "space_group": "Pmm2", "cell": {"a": 4.13, "b": 4.164, "c": 14.197}, "sites": [["Ag", "1a", 0, 0, 0], ["Ag", "1b", 0, 0.5, 0.4416], ["Ag", "1c", 0.5, 0, 0.1465], ["Ag", "1d", 0.5, 0.5, 0.5952], ["Au", "1a", 0, 0, 0.2938], ["Au", "1a", 0, 0, 0.5848], ["Au", "1b", 0, 0.5, 0.1461], ["Au", "1b", 0, 0.5, 0.8458], ["Au", "1c", 0.5, 0, 0.4426], ["Au", "1c", 0.5, 0, 0.8469], ["Au", "1d", 0.5, 0.5, 0.0005], ["Au", "1d", 0.5, 0.5, 0.2934], ["Si", "1a", 0, 0, 0.7499]]}}, "values": {"formation_energy_eV_per_atom": -0.01, "energy_above_hull_meV_per_atom": 51, "cohesive_energy_eV_per_atom": 3.36, "band_gap_eV": 0.0, "states_at_fermi_level_per_eV_per_atom": 0.27, "unenhanced_sommerfeld_coefficient_mJ_per_K2_per_mol_of_atoms": 0.64, "density_g_per_cm3": 14.27, "volume_Å3_per_atom": 18.22, "magnetic_order": "none", "formation_energy_with_spin_orbit_eV_per_atom": -0.012, "band_gap_with_spin_orbit_eV": 0.0, "states_at_fermi_level_with_spin_orbit_per_eV_per_atom": 0.28, "dimensions_of_bonding": 3, "is_polar": true, "nearest_neighbours_Å": {"Au–Si": 2.32, "Au–Au": 2.86, "Ag–Au": 2.88}, "neighbours": {"Ag1": "10 Au (4 at 2.89, 2 at 2.91 and 4 at 2.99 Å) and 2 Ag at 2.92 Å [cuboctahedron]", "Ag2 and Ag3": "10 Au at 2.88 to 2.93 Å and 2 Ag at 2.92 to 2.96 Å [cuboctahedron]", "Ag4": "6 Au (4 at 2.90 and 2 at 2.96 Å) and 2 Ag at 2.96 Å", "Au1 and Au8": "8 Au at 2.89 to 2.94 Å and 4 Ag at 2.91 to 2.93 Å [cuboctahedron]", "Au2": "1 Si at 2.32 Å, 2 Au at 2.86 Å and 6 Ag (2 at 2.88 and 4 at 2.90 Å)", "Au3 and Au5": "6 Au at 2.86 to 2.94 Å and 6 Ag at 2.89 to 2.96 Å [cuboctahedron]", "Au4 and Au6": "2 Si at 2.47 to 2.48 Å (112° apart), 6 Au at 2.89 to 3.01 Å and 2 Ag at 2.99 Å", "Au7": "6 Au (2 at 2.89, 2 at 3.00 and 2 at 3.01 Å) and 6 Ag (4 at 2.89 and 2 at 2.90 Å) [cuboctahedron]", "Si": "5 Au (1 at 2.32, 2 at 2.47 and 2 at 2.48 Å)"}, "shortest_distances_of_other_pairs_Å": {"Ag–Si": 3.56}, "lowest_mixture_of_other_formulas": [{"formula": "Ag2Au3", "space_group": "P4/m", "share_of_atoms": 0.513, "formation_energy_eV_per_atom": -0.071, "structure_is_from": "OQMD"}, {"formula": "AgAu3", "space_group": "Pm-3m", "share_of_atoms": 0.41, "formation_energy_eV_per_atom": -0.06, "structure_is_from": "the Materials Project"}, {"formula": "Si", "share_of_atoms": 0.077}], "energy_above_that_mixture_meV_per_atom": 51}, "notes_on_the_results": {"notes": ["No lower state came from starting with parallel spins."]}, "run_times": {"relaxation_and_ground_state": ["The learned potential PET-MAD, first guess at the structure, which DFT may not use (13 atoms): 11 s on 4 vCPUs (Intel Xeon).", "r²SCAN single point, 4 runs (13 atoms): from 29 s (140 k-points, light settings) to 1.8 min (140 k-points, spin-polarised, light settings) on 4 vCPUs (Intel Xeon), summing to 4.5 min.", "r²SCAN single point (13 atoms, 420 k-points): 14 s on 16 vCPUs (AMD EPYC).", "r²SCAN relaxation, 2 runs (13 atoms, 5 steps): 32 s (168 k-points) and 75 s (420 k-points) on 16 vCPUs (Intel Xeon).", "r²SCAN single point with band energies (13 atoms, 196 k-points, bands at 190 k-points): 59 s on 16 vCPUs (Intel Xeon).", "r²SCAN single point with density of states (13 atoms, 96 k-points, 768-point k-mesh for the density of states): 24 s on 16 vCPUs (AMD EPYC).", "r²SCAN+SOC single point with density of states (13 atoms, 96 k-points, 768-point k-mesh for the density of states): 2.1 min on 16 vCPUs (Intel Xeon).", "Together these used 1.8 vCPU-hours."]}}